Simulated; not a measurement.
{"material": "amorphous C₆₂N₁₆Si₁₄H₈ at 2.370 g/cm³", "nominal_atomic_percent": {"C": 62.0, "H": 8.0, "N": 16.0, "Si": 14.0}, "how_its_cells_were_made": "Learned potentials (NEPs) cooled 6 melts of about 107 atoms (starting temperature 4000 K) at 35 K/ps, at the stated density. Of several coolings of each, the amorphous one of lowest energy was annealed by the learned potential PET-MAD. The amorphous ones were 5 from NEP89. VASP, in r²SCAN+rVV10 without spin, then relaxed each glass's atoms at 0 K. Springs hindered gas molecules from forming while it was hot. The density is an input. So fast a quench leaves far more dangling bonds than a real film has, and the composition may really crystallise or unmix.", "remarks": ["Some of these results are doubtful; see the notes after them."], "cell": "Number 5 of 5. One cell's values scatter about the glass's.", "atoms_in_the_cell": {"C": 67, "H": 8, "N": 18, "Si": 15}, "structure": {"method": "A learned potential's quench, last relaxed in r²SCAN+rVV10 by our DFT code.", "cubic_cell_side_angstrom": 10.136, "positions_angstrom": {"C": [[0.43, 4.93, 0.6], [9.72, 7.23, 0.73], [5.74, 6.23, 8.15], [8.04, 9.55, 3.24], [6.76, 0.85, 4.98], [3.58, 3.45, 7.62], [3.66, 1.88, 2.66], [4.11, 1.82, 0.18], [4.43, 3.22, 0.77], [7.93, 0.44, 2.36], [7.83, 9.95, 4.63], [6.31, 7.06, 7.19], [5.21, 5.03, 7.73], [8.14, 5.42, 0.7], [3.13, 2.06, 7.75], [7.33, 7.47, 4.98], [0.01, 7.86, 9.68], [6.28, 8.42, 7.49], [4.7, 4.33, 9.99], [3.99, 3.9, 6.26], [4.49, 4.17, 8.56], [6.0, 5.23, 3.9], [7.43, 8.78, 5.41], [3.36, 3.39, 5.13], [2.24, 0.63, 1.04], [5.43, 0.26, 8.59], [5.82, 1.09, 7.48], [9.97, 5.06, 4.13], [7.77, 7.1, 3.67], [8.82, 8.08, 1.47], [5.24, 5.58, 0.26], [5.85, 5.49, 5.36], [4.64, 4.3, 3.15], [3.35, 4.17, 3.89], [6.36, 0.45, 6.34], [1.95, 1.13, 9.84], [0.56, 3.06, 8.93], [0.2, 3.56, 0.17], [0.82, 4.34, 3.51], [6.71, 9.25, 6.49], [0.15, 2.37, 0.86], [5.45, 6.67, 9.46], [9.58, 5.8, 0.81], [3.02, 2.05, 5.2], [2.26, 6.23, 5.54], [5.62, 8.96, 8.62], [7.47, 5.61, 3.31], [5.3, 0.83, 9.96], [3.0, 1.42, 3.86], [8.71, 9.18, 0.65], [5.36, 8.05, 9.69], [6.36, 1.9, 4.21], [2.22, 4.81, 3.33], [5.84, 5.73, 1.59], [5.05, 4.81, 6.32], [4.14, 8.89, 4.34], [4.42, 3.16, 2.19], [5.05, 5.71, 2.83], [3.4, 1.24, 1.4], [0.57, 1.59, 9.55], [1.36, 9.98, 1.95], [8.52, 4.59, 3.91], [6.58, 6.6, 5.85], [8.21, 8.13, 2.81], [3.05, 1.65, 9.18], [7.17, 5.59, 1.82], [2.88, 1.38, 6.53]], "H": [[5.64, 2.58, 4.64], [5.0, 8.38, 0.52], [8.11, 4.34, 4.9], [0.32, 10.02, 1.62], [5.12, 0.0, 0.51], [1.65, 8.92, 1.87], [1.45, 5.27, 0.62], [7.73, 6.02, 10.0]], "N": [[1.47, 9.35, 5.06], [4.18, 9.19, 5.51], [7.91, 3.71, 8.44], [8.57, 3.38, 3.08], [9.46, 9.09, 9.63], [7.16, 2.63, 0.96], [0.15, 1.44, 4.15], [4.05, 8.47, 3.18], [9.76, 0.07, 6.9], [0.45, 4.48, 6.8], [3.2, 6.66, 5.01], [2.29, 5.98, 2.62], [2.05, 5.93, 8.48], [0.0, 7.23, 6.7], [8.08, 0.18, 1.01], [8.0, 1.11, 8.79], [8.6, 2.41, 6.43], [1.89, 8.74, 7.52]], "Si": [[9.22, 1.04, 5.52], [2.73, 9.67, 6.33], [8.03, 3.74, 0.02], [0.42, 5.85, 5.77], [9.53, 0.4, 8.61], [1.49, 0.35, 3.76], [1.75, 4.37, 8.02], [0.52, 8.82, 6.38], [3.63, 6.79, 3.21], [7.09, 1.18, 0.07], [9.44, 3.48, 7.54], [7.34, 2.21, 7.64], [1.16, 7.3, 8.25], [0.01, 2.72, 2.92], [7.36, 2.23, 2.69]]}}, "density": {"method": "It's an input.", "g_per_cm3": 2.37}, "pressure": {"method": "The static pressure at that density, in r²SCAN+rVV10 by our DFT code.", "known_error": "It was within 1.5 GPa of VASP's in 19 films. It depends on the quench, and isn't a prediction of a deposited film's stress.", "gpa": -0.7}, "thermal_conductivity": {"method": "Calculated by the harmonic theory of Allen and Feldman, in r²SCAN+rVV10 without spin, by our plane-wave PAW DFT code. That relaxed the cell's atoms again at its volume, to 0.003 eV/Å, and found its force constants by perturbation theory, at 500 eV and the k-point (¼, ¼, ¼). They were interpolated to 4×4×4 wavevectors. The long-ranged forces of the Born charges are left out in this cell, and the levels there are smeared by 0.05 eV. A mode's diffusivity sums its couplings to the others by the heat flux, and we gave that sum's delta function a Gaussian's standard deviation of 2.2 meV, which is four spacings of the lower half of the modes. The modes have Bose–Einstein statistics, and the structure is frozen at every temperature. Anharmonicity, the long free paths of sound waves, any electrons' heat and a film's interfaces are left out.", "known_error": "It failed its check, and can read far too low. For 17 films of silicon nitride, silicon and carbon at room temperature, it gave a median 0.7 of the measured value, and 0.4 to 1.0 for eight in ten. It told them apart no better than one constant does. Hydrogenated silicon came out at a third of the measured value, and a bulk diamond-like carbon at under a tenth. Three carbon films read 0.8 to 1.5 at room temperature, and 0.4 to 0.9 at 100 K.", "cautions": ["Some of these results are doubtful; see the notes after them."], "at_300_k_w_per_m_k": 1.19, "along_x_y_and_z_at_300_k_w_per_m_k": [0.745, 1.19, 1.65], "by_temperature_w_per_m_k": {"100 K": 0.409, "150 K": 0.664, "200 K": 0.88, "250 K": 1.05, "300 K": 1.19, "400 K": 1.39, "500 K": 1.52, "600 K": 1.6}, "notes_on_the_results": {"cautions": ["In this cell, halving or doubling the Gaussian changes the value at 100 K by 16%.", "Its response to a field was very uneven, or off by over 10% by the program's estimate, so it was run again without the field."]}}, "notes_on_the_results": {"remarks": ["1 of the 6 melts ended with crystallites or stacked layers, and is left out."]}, "run_times": ["r²SCAN+rVV10 relaxation, perturbation theory with a field and Allen–Feldman sums in our DFT code (108 atoms): 679 s on 16 vCPUs (AMD EPYC).", "r²SCAN+rVV10 relaxation, perturbation theory and Allen–Feldman sums in our DFT code (108 atoms): 442 s on 16 vCPUs (AMD EPYC)."]}